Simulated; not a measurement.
{"formula": "CoZr4S8", "space_group": "C2/m", "property": "plasma frequency and Fermi velocity", "method": {"name": "r²SCAN", "program": "The DFT code and BoltzTraP2 26.3.1", "known_error": "In our tests on 28 metals, its plasma frequencies missed the measured ones by 13% in the median and were mostly too high, most of all in the magnets Fe and FeSn, at 1.7 and 2.6 times the measured."}, "notes": ["BoltzTraP2 interpolated the bands from 230 irreducible k-points. The sums over the Fermi surface are at 300 K, without spin–orbit coupling. The plasma frequency is Drude's, unscreened. All electrons are taken to have one mean free path λ, which isn't calculated. Correlations that make electrons heavier are left out.", "These are the figures of the magnetic order that is given, and can change much with that order.", "The remaining notes are on the crystal's structure and ground state.", "Without a U, r²SCAN can turn an insulating sulfide or selenide with moments into a metal, as r²SCAN did GaV₄S₈ in our tests, though most such metals had no gap in HSE06 either.", "r²SCAN can give a metal moments that are too large, or that the real one lacks, and can choose the wrong order.", "r²SCAN puts the magnetic metals Cr, Fe and Co too low in energy beside many of their compounds, so this crystal's energy above the hull may be too high."], "structure": {"cell": {"a": 11.631, "b": 7.277, "c": 8.56, "beta": 132.68}, "sites": [["Co", "2a", 0, 0, 0], ["Zr", "4h", 0, 0.2547, 0.5], ["Zr", "4i", 0.2594, 0, 0.0031], ["S", "4i", 0.037, 0, 0.3254], ["S", "4i", 0.4516, 0, 0.6625], ["S", "8j", 0.2025, 0.2415, 0.1649]], "relaxed_in": "r²SCAN", "starting_structure": "a guess, made by putting other elements into another crystal's structure, and relaxing or resizing it with learned potentials"}, "values": {"plasma_frequency_eV": 2.14, "rms_fermi_velocity_1e5_m_per_s": 3.33, "resistivity_times_mean_free_path_1e-16_ohm_m2": 37.6, "lowest_plasma_frequency_eV": 1.07, "highest_plasma_frequency_eV": 2.54, "resistivity_times_mean_free_path_along_best_axis_1e-16_ohm_m2": 27.8, "resistivity_times_mean_free_path_along_worst_axis_1e-16_ohm_m2": 120, "spin_polarisation_of_current_percent": -16}, "ground_state": {"method": "r²SCAN", "program": "dft", "energy_above_hull_meV_per_atom": 19, "magnetic_order": "ferromagnetic"}, "notes_on_the_results": {"notes": ["The plasma frequency is 2.54 eV normal to the ab plane, 2.49 along b and 1.07 along a, with a root mean square of 2.14.", "The resistivity times λ is 27.8 × 10⁻¹⁶ Ω m² normal to the ab plane, 28.2 along b and 120 along a, with a harmonic mean of 37.6.", "The mean plasma frequency is 1.39 eV for the majority spin and 1.63 eV for the minority spin, which add in squares. In these sums the two spins have 0.14 and 0.18 states per eV and atom, with root-mean-square velocities of 3.23 and 3.40 × 10⁵ m/s. With one relaxation time, the current's spin polarisation is 16%, in favour of the minority spin."]}, "run_times": {"this_property": ["r²SCAN single point with band energies, 3 runs (13 atoms, 360 k-points, spin-polarised): from 28 s (bands at 88 k-points) to 51 s (bands at 320 k-points) on 16 vCPUs, summing to 2.0 min.", "BoltzTraP2, band interpolation and Boltzmann transport, 2 runs (13 atoms, 7 bands): 3 s (88 irreducible k-points) and 4 s (230 irreducible k-points) on 4 vCPUs (AMD EPYC).", "Together these used 32 vCPU-minutes."]}}